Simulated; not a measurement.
{"formula": "LaPd2Zn2", "space_group": "I4/mmm", "property": "electric field gradients and quadrupole couplings", "method": {"name": "r²SCAN", "program": "our DFT code", "known_error": "In our tests on 74 crystals, 83 quadrupole couplings of various elements lay typically 10% from the measured ones, and within 25% four times in five, though small ones can be far off."}, "notes": ["The gradients are for atoms at rest. Vzz is the tensor's principal value of largest size. A coupling is the size of eQVzz/h, for the isotope's tabulated quadrupole moment Q (Stone, IAEA, INDC(NDS)-0833, 2021).", "The gradient at Pd is what is left of large parts that cancel. In our repeats of gradients over 0.3 × 10²¹ V/m² that passed our other checks, our DFT code's and VASP's sizes differed by over a quarter at 3 of 36 sites of Pd and 12 of 55 of Pt."], "caution": "Some of these results are doubtful; see the notes after them.", "values": {"sites": {"La": {"Vzz_1e21_V_per_m2": 7.38, "asymmetry": 0.0, "Vzz_axis": "along c", "isotope": "139La", "quadrupole_coupling_size_MHz": 36.8, "highest_NQR_line_MHz": 7.88}, "Pd": {"Vzz_1e21_V_per_m2": -6.91, "asymmetry": 0.0, "isotope": "105Pd", "quadrupole_coupling_size_MHz": 110, "highest_NQR_line_MHz": 33.1}, "Zn": {"Vzz_1e21_V_per_m2": -0.44, "asymmetry": 0.0, "isotope": "67Zn", "quadrupole_coupling_size_MHz": 1.29, "highest_NQR_line_MHz": 0.388}}}, "structure": {"cell": {"a": 4.132, "c": 11.391}, "sites": [["La", "2a", 0, 0, 0], ["Pd", "4e", 0, 0, 0.3819], ["Zn", "4d", 0, 0.5, 0.25]], "relaxed_in": "r²SCAN", "starting_structure": "a calculated one from the Open Quantum Materials Database"}, "ground_state": {"method": "r²SCAN", "program": "our DFT code", "energy_above_hull_meV_per_atom": 33, "magnetic_order": "none"}, "notes_on_the_results": {"notes": ["At Pd and Zn, a coarser mesh of k-points may change the gradient by up to a quarter, or by 0.04 × 10²¹ V/m² where it is small."]}, "run_times": {"this_property": ["Our DFT code, r²SCAN single point with electric field gradients, 2 runs (5 atoms): 16 s (1,944 k-points) and 34 s (4,000 k-points) on 4 vCPUs (AMD EPYC)."]}}